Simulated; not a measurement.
{"formula": "BaMgZn4Al2", "space_group": "R-3m", "property": "orbital make-up of the electronic states", "method": {"name": "r²SCAN, with Löwdin's projections of the states", "program": "our DFT code", "known_error": "In our tests on 61 crystals, our DFT code and VASP agreed within 0.05 eV on a centre and 1 point on a share nine times in ten, but another choice of orbitals often changes a share by 10 to 60% of itself, and typically moves a centre by 0.1 eV, or by 0.3 for an early metal's d and 0.7 for a metal's p."}, "notes": ["Our DFT code projects the states on free atoms' orbitals, made orthogonal by Löwdin's method, and our own script averages over energy, so counts and shares are approximate.", "A shell's centre is the mean energy of the middle 80% of its filled states, over all its element's atoms, and its marks are the means around their 10% and 90% points. Its count includes its share of the bonds, so a formally empty shell has one too.", "In our tests against measurement (in arXiv:1505.05245 and arXiv:2007.11150), r²SCAN put the d states of Zn and Cd 1.6 to 3.2 eV too high.", "Energies are from the Fermi level, and states are counted down to −17 eV. A shell may have gaps between its marks, so its centre is a mean and needn't be a level. Weight in a distant band can pull a mark far out, and the centre too.", "Densities of states are of both spins, and are converged to about 5%, except beside narrow peaks and in dips. Those at the Fermi level are averaged over about 0.1 eV, so beside a steep edge they take in its tail.", "The empty d shell of Ba is projected on for the shares, and not for the counts.", "The d shell of Ba is wide enough to take in part of the neighbours' states, so its weight at the Fermi level can be too high.", "These states are calculated without spin–orbit coupling, which would split Ba 5p."], "caution": "Some of these results are doubtful; see the notes after them.", "values": {"filled_shells": {"Ba 5p": {"electrons_per_atom": 6.0, "centre_eV": -13.79, "lower_mark_eV": -14.0, "upper_mark_eV": -13.6}, "Zn 3d": {"electrons_per_atom": 10.0, "centre_eV": -7.72, "lower_mark_eV": -8.1, "upper_mark_eV": -7.4}, "Al 3p": {"electrons_per_atom": 3.5, "centre_eV": -3.07, "lower_mark_eV": -7.2, "upper_mark_eV": -0.7}}, "states_at_the_fermi_level_per_eV_per_atom": 0.34, "mean_states_per_eV_per_atom_in_ranges_from_the_fermi_level": {"−1.5 to 0 eV": 0.38, "−0.3 to 0 eV": 0.37, "0 to 0.3 eV": 0.31, "0 to 1.5 eV": 0.36}, "shares_at_the_fermi_level_percent": {"Ba 5d": 27, "Al 3p": 25, "Zn 3d": 1, "the rest": 47}, "states_at_the_fermi_level_per_eV_per_atom_of_its_element": {"Ba 5d": 0.74, "Zn 3d": 0.009, "Al 3p": 0.34}}, "structure": {"cell": {"a": 4.369, "c": 30.17}, "sites": [["Ba", "3a", 0, 0, 0], ["Mg", "3b", 0, 0, 0.5], ["Zn", "6c", 0, 0, 0.1231], ["Zn", "6c", 0, 0, 0.4089], ["Al", "6c", 0, 0, 0.2323]], "relaxed_in": "r²SCAN", "starting_structure": "a calculated one from the Alexandria database"}, "ground_state": {"method": "r²SCAN", "program": "our DFT code", "energy_above_hull_meV_per_atom": 110, "magnetic_order": "none"}, "notes_on_the_results": {"notes": ["Within 1.5 eV of the Fermi level the density of states, per eV and atom and averaged over about 0.1 eV, is highest (0.48) at +1.30 eV. Within 1.5 eV of the Fermi level it is lowest (0.29) at +0.25 eV.", "The rest of the states lies in shells that aren't named, such as most elements' outer s, or in no orbital, as between the atoms. At the Fermi level it is so large that the named shells are a poor description. Most metals' empty p shells aren't projected on, so their neighbours' counts and shares take in part of that weight."]}, "run_times": {"this_property": ["Our DFT code, r²SCAN single point with density of states, 2 runs (8 atoms, 10×10×10 k-mesh, 18×18×18 k-mesh for the density of states): 25 to 33 s each on 16 vCPUs (Intel Xeon).", "Of these, the runs added for the analysis of the shells (methods run: r²SCAN) used 6.7 vCPU-minutes.", "Of these, the runs added for the analysis of the Fermi level (methods run: r²SCAN) used 8.8 vCPU-minutes.", "A calculation may also rest on runs that weren't added for it."]}}